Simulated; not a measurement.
{"film": "amorphous In–Zn oxide (In:Zn = 1:3)", "defect": "one added H", "method": "Plane-wave PAW DFT in VASP 6.6.1, with the potentials In_d, Ga_d_GW, Zn, O and H, at 450 eV, in a periodic amorphous cell of about 72 metal atoms, made self-consistent at the one k-point (¼, ¼, ¼). Each run begins with a rough one in PBEsol, which in a charged cell gives a BRMIX warning, as it starts from neutral atoms. Every run is a single point at a structure that r²SCAN relaxed in our DFT code, in a cell that a learned potential had quenched. A defect's structure is a minimum from a search about one site. It needn't be the lowest there, nor its charge the stable one. The cell has one defect for about 100 O, and a uniform background cancels any charge. Its O are matched to the perfect film's by the least movement, which also names any vacant site, and a distance from the defect is from the nearest of that site and its H. The O K edge is the absorption of X-rays by one O's 1s electron, in the dipole approximation, as the mean of three polarisations. The cell is made self-consistent, without spin, with a whole 1s electron or half of one taken from that O and from the cell, in the meta-GGA r²SCAN or LAK. With that density held, the empty levels are found at four special k-points. A line's energy is its level, plus the cost in total energy of the whole hole in the same functional, plus one constant for each method, which puts crystalline ZnO's highest peak at 537.6 eV, the median of seven published spectra, which span 1.1 eV. Lines are Gaussians, 1 eV wide at half height, and there are no vibrations or excitations of a second electron. Everything is for 528 to 548 eV. The edge is where the cross-section first reaches 0.25 Mb, the mean energy is weighted by it, and a peak is a maximum that stands out by 3% of the highest. An initial-state shift is the depth of r²SCAN's 1s level with no hole, less the mean in the perfect cell. For that, the levels of the half of the atoms that lie furthest from the defect are aligned with the perfect cell's. The O is the hydroxyl's, or at a vacancy the one within 4 Å whose level the vacancy changes most, up or down. It's compared with the O at the same site of the perfect film. A film's spectrum would be the mean over all its O. The initial-state shifts aren't corrected for the charged defect's periodic images or background. In, Ga and Zn count as bonded to O within 2.65, 2.35 and 2.5 Å, and to H within 2.45, 2.2 and 2.25, and H to O within 1.3.", "film's_making": "The film is modelled by 7 cubic, periodic and stoichiometric cells of 153 atoms, with no surface and no hydrogen of their own. A learned potential cooled each from a melt, at 30 K/ps from 1,900 to 700 K, at no pressure. Most compositions were cooled more slowly, but those like this one then tend to crystallise. 3 more of this film's cells were dropped for beginning to crystallise. r²SCAN relaxed the cells to zero pressure, though a cube keeps a shear stress of about 1 GPa, and aged them: it put a vacancy (neutral, and +2) or a proton at each O, or a hydride beside each metal atom, relaxed, undid that and relaxed again, and kept any form that was over 0.04 eV lower with no O–O or metal–metal bond. A wider search can still find lower ones. A sputtered or ALD film isn't made so, and its structure may differ.", "known_errors": "At three sites in r²SCAN with a whole hole, a 3×3×3 mesh in place of the four k-points changed the cross-section by 1% on average, and moved the edge and peaks by at most 0.1 eV, though a faint peak can come or go. No larger cell was tried, and no second code has repeated a spectrum.", "lab_check": "Six measured peaks of crystalline β-Ga₂O₃, In₂O₃ and Mg(OH)₂ were compared with our nearest ones. On the scale that we had fixed beforehand, from the highest peaks of ZnO and MgO, r²SCAN's with a whole hole were 1.0 eV off on average, or 30% of the peaks' spacing, which misses our bar of 15%. That matched different peaks of MgO, so after seeing the spectra we set the scale here on ZnO alone. On it the miss is 0.5 eV (15%) with a whole hole in either functional, which is no fresh test. Half a hole does as well on the oxides, but gives no separate first peak in the hydroxide. The heights weren't checked, and we found no measured spectrum of a film like these or of a defect.", "series": "O K edges: added H atoms in amorphous In–Zn oxide (In:Zn = 1:3)", "cell": {"name": "cell 4, site 77", "atoms_with_no_defect": "In18 Zn54 O81", "side_Å": 12.36, "film's_density_g/cm³": 6.03}, "charge": "+1", "hydrogen_is": "a hydroxyl", "atoms_within_4_Å_of_the_defect_or_described_below,_by_their_numbers_in_this_cell,_xyz_in_Å": "H 153: 0.00 0.00 0.00; O 130: -0.94 0.28 0.09; O 136: 1.68 -0.72 0.30; Zn 20: -1.89 -1.46 0.61; Zn 29: -1.00 1.68 1.62; Zn 50: 2.26 1.06 0.79; Zn 30: 1.61 -1.53 -1.44; Zn 55: -2.05 0.32 -1.64; O 75: 1.02 0.09 -2.49; O 77: -0.48 -1.84 1.97; O 88: 1.44 2.32 -0.43; O 103: 1.02 1.40 2.38; Zn 24: 0.74 -2.97 0.93; In 12: 0.31 -0.34 3.28; In 15: 0.66 2.20 -2.46; O 74: 0.60 -3.14 -1.08; O 140: -1.41 1.91 -2.50; Zn 64: 2.89 -1.46 1.54; O 131: -2.60 -1.48 -2.02; O 79: -2.69 2.49 0.59; O 127: -3.56 -0.59 1.13; Zn 41: -1.83 3.21 -1.02; O 81: -1.60 0.86 3.37; Zn 71: -0.03 -0.57 -3.89; Zn 58: 0.70 3.90 0.42", "about_this_form": ["A wider search in r²SCAN has since found a lower form at this site and charge.", "The film doesn't go back once this defect is undone, so its changes include a lasting rearrangement."], "O": "atom 130", "is": "a hydroxyl's O", "neighbours_(and_how_many_O_each_metal_has)": "Zn at 2.05 Å (4 O), Zn at 2.06 Å (4 O), Zn at 2.08 Å (5 O); H at 0.985 Å", "from_the_defect_Å": 0.98, "in_the_perfect_film": "Zn at 1.96 Å (4 O), Zn at 1.98 Å (4 O), Zn at 2.00 Å (4 O), Zn at 2.00 Å (4 O)", "moved_from_there_Å": 0.14, "initial-state_shift_in_r²SCAN_eV": 0.7, "of_which_the_change_from_the_perfect_film_eV": 0.89, "absorption_in_the_perfect_film": {"cross-section_in_Mb_at_every_0.5_eV_from_528_eV": {"r²SCAN, whole hole": "0.00 0.00 0.00 0.00 0.00 0.01 0.04 0.09 0.18 0.31 0.54 0.76 0.92 1.04 1.10 1.06 0.92 0.89 0.87 0.81 0.75 0.75 0.70 0.56 0.45 0.46 0.48 0.45 0.40 0.36 0.37 0.41 0.41 0.38 0.36 0.33 0.31 0.33 0.37 0.36 0.34", "r²SCAN, half a hole": "0.00 0.00 0.00 0.00 0.02 0.05 0.08 0.14 0.21 0.33 0.47 0.61 0.78 1.01 1.15 1.13 1.02 1.02 1.10 1.05 1.02 1.01 0.85 0.68 0.63 0.64 0.63 0.56 0.47 0.47 0.51 0.51 0.50 0.47 0.41 0.37 0.37 0.41 0.41 0.38 0.42", "LAK, whole hole": "0.00 0.00 0.00 0.00 0.00 0.02 0.04 0.10 0.19 0.34 0.56 0.77 0.91 1.01 1.06 1.01 0.88 0.86 0.83 0.77 0.71 0.73 0.68 0.54 0.43 0.44 0.46 0.44 0.39 0.35 0.36 0.39 0.39 0.37 0.35 0.32 0.30 0.32 0.36 0.35 0.33"}, "peaks_in_eV_(and_Mb)": {"r²SCAN, whole hole": "535.1 (1.10), 540.9 (0.48), 543.7 (0.42), 547.1 (0.37)", "r²SCAN, half a hole": "535.2 (1.16), 537.1 (1.10), 543.3 (0.52), 546.7 (0.42)", "LAK, whole hole": "535.0 (1.06), 540.9 (0.46), 543.7 (0.40), 547.1 (0.36)"}, "edge_eV": {"r²SCAN, whole hole": 532.29, "r²SCAN, half a hole": 532.17, "LAK, whole hole": 532.22}, "mean_energy_eV": {"r²SCAN, whole hole": 538.56, "r²SCAN, half a hole": 538.82, "LAK, whole hole": 538.51}}, "absorption_with_the_defect": {"cross-section_in_Mb_at_every_0.5_eV_from_528_eV": {"r²SCAN, whole hole": "0.00 0.00 0.00 0.00 0.00 0.00 0.00 0.00 0.01 0.03 0.08 0.17 0.31 0.53 0.73 0.84 1.01 1.14 1.13 1.22 1.46 1.41 1.09 0.85 0.76 0.66 0.52 0.45 0.45 0.47 0.50 0.50 0.51 0.50 0.45 0.39 0.36 0.34 0.35 0.35 0.35", "r²SCAN, half a hole": "0.00 0.00 0.00 0.00 0.00 0.00 0.00 0.01 0.03 0.06 0.10 0.17 0.30 0.45 0.56 0.69 0.91 1.03 0.95 0.75 0.74 1.13 1.56 1.51 1.26 1.02 0.82 0.71 0.63 0.63 0.63 0.68 0.72 0.67 0.59 0.51 0.47 0.45 0.43 0.41 0.41", "LAK, whole hole": "0.00 0.00 0.00 0.00 0.00 0.00 0.00 0.00 0.01 0.03 0.07 0.16 0.29 0.50 0.72 0.84 1.00 1.16 1.18 1.26 1.46 1.35 1.04 0.82 0.74 0.66 0.53 0.44 0.43 0.45 0.48 0.49 0.49 0.49 0.45 0.39 0.35 0.35 0.35 0.35 0.34"}, "peaks_in_eV_(and_Mb)": {"r²SCAN, whole hole": "538.2 (1.49), 544.2 (0.51)", "r²SCAN, half a hole": "536.5 (1.03), 539.2 (1.60), 544.0 (0.72)", "LAK, whole hole": "538.1 (1.47), 544.3 (0.49)"}, "edge_eV": {"r²SCAN, whole hole": 533.83, "r²SCAN, half a hole": 533.83, "LAK, whole hole": 533.88}, "mean_energy_eV": {"r²SCAN, whole hole": 539.56, "r²SCAN, half a hole": 540.2, "LAK, whole hole": 539.55}}, "change_from_the_perfect_film_eV": {"edge": {"r²SCAN, whole hole": 1.54, "r²SCAN, half a hole": 1.66, "LAK, whole hole": 1.66}, "mean energy": {"r²SCAN, whole hole": 0.99, "r²SCAN, half a hole": 1.39, "LAK, whole hole": 1.04}}, "run_times": ["r²SCAN ground state, with core levels and field gradients, in VASP, 2 runs (153 to 154 atoms): 417 to 453 s each on 16 vCPUs (AMD EPYC).", "r²SCAN single point with a core hole, and its absorption at that density, in VASP, 2 runs (153 to 154 atoms): 1,060 to 1,770 s each on 16 vCPUs (AMD EPYC, Intel Xeon).", "r²SCAN single point with half a core hole, and its absorption at that density, in VASP, 2 runs (153 to 154 atoms): 1,201 to 1,845 s each on 16 vCPUs (AMD EPYC, Intel Xeon).", "LAK single point with a core hole, and its absorption at that density, in VASP, 2 runs (153 to 154 atoms): 1,049 to 1,393 s each on 16 vCPUs (AMD EPYC).", "LAK ground state, with core levels and field gradients, in VASP, 2 runs (153 to 154 atoms): 448 to 608 s each on 16 vCPUs (AMD EPYC, Intel Xeon)."]}